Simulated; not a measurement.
{"formula": "Zr2MnNi9", "space_group": "P4/mmm", "property": "Bader charges", "method": {"name": "r²SCAN, with Bader's analysis of the density", "program": "our DFT code", "known_error": "In our tests on over 100 crystals, our DFT code's and VASP's mean charges of an element differed by 0.01 e in the median, and by about 0.3 e at most, in perchlorates, where our DFT code's match a calculation with all the electrons."}, "notes": ["Sites are numbered by element in the order of the structure's list, and are given only where an element's atoms differ by 0.05 e or more.", "A Bader charge is not an oxidation state: in a salt it's usually smaller, and in an alloy it also counts how the atoms share the space.", "Our own script averages the atoms' charges, and gives any maximum of the density on a bond between two like atoms of a non-metal or metalloid to those atoms.", "Electrons between the atoms, as in an electride, count as an atom's unless the density has a maximum there.", "The remaining notes are on the crystal's structure and ground state.", "r²SCAN can give a metal moments that are too large, or that the real one lacks, and can choose the wrong order."], "caution": "The crystal's structure or ground state is in some doubt; see the notes after the results.", "values": {"mean_charges_e": {"Zr": 1.57, "Mn": 0.69, "Ni": -0.43}, "charges_of_unlike_sites_e": {"Ni1": -0.19, "Ni2": -0.5, "Ni3": -0.54, "Ni4": -0.39}, "mean_basin_volumes_Å3": {"Zr": 11.9, "Mn": 10.4, "Ni": 12.6}}, "structure": {"cell": {"a": 3.678, "c": 10.926}, "sites": [["Zr", "2g", 0, 0, 0.3267], ["Mn", "1a", 0, 0, 0], ["Ni", "1c", 0.5, 0.5, 0], ["Ni", "2e", 0, 0.5, 0.5], ["Ni", "2h", 0.5, 0.5, 0.3301], ["Ni", "4i", 0, 0.5, 0.1564]], "relaxed_in": "r²SCAN", "starting_structure": "a calculated one from the Alexandria database"}, "ground_state": {"method": "r²SCAN", "program": "our DFT code", "energy_above_hull_meV_per_atom": 43, "magnetic_order": "ferromagnetic", "kind_of_order_is_decided_in_this_method": false}, "notes_on_the_results": {"notes": ["The remaining notes are on the crystal's structure and ground state.", "The magnetic order is undecided, since the lowest states are too close to rank with confidence."]}, "run_times": {"this_property": ["Our DFT code, r²SCAN single point with Bader charges (12 atoms, 784 k-points, spin-polarised): 55 s on 16 vCPUs (AMD EPYC)."]}}